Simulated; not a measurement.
{"formula": "Ag4Ga", "space_group": "Fdd2", "property": "orbital make-up of the electronic states", "method": {"name": "r²SCAN, with Löwdin's projections of the states", "program": "our DFT code", "known_error": "In our tests on 61 crystals, our DFT code and VASP agreed within 0.05 eV on a centre and 1 point on a share nine times in ten, but another choice of orbitals often changes a share by 10 to 60% of itself, and typically moves a centre by 0.1 eV, or by 0.3 for an early metal's d and 0.7 for a metal's p."}, "notes": ["Our DFT code projects the states on free atoms' orbitals, made orthogonal by Löwdin's method, and our own script averages over energy, so counts and shares are approximate.", "A shell's centre is the mean energy of the middle 80% of its filled states, over all its element's atoms, and its marks are the means around their 10% and 90% points. Its count includes its share of the bonds, so a formally empty shell has one too.", "Energies are from the Fermi level, and states are counted down to −12 eV, or −17 for Ga 4s and Ga 4p. A shell may have gaps between its marks, so its centre is a mean and needn't be a level. Weight in a distant band can pull a mark far out, and the centre too.", "Densities of states are of both spins, and are converged to about 5%, except beside narrow peaks and in dips. Those at the Fermi level are averaged over about 0.1 eV, so beside a steep edge they take in its tail.", "The rest of the states lies in shells that aren't named, such as most elements' outer s, or in no orbital, as between the atoms. Most metals' empty p shells aren't projected on, so their neighbours' counts and shares take in part of that weight.", "The remaining notes are on the crystal's structure and ground state.", "Another structure of this formula, one from Alexandria in space group I4/m, lies 10 meV per atom below the crystal."], "structure": {"cell": {"a": 9.867, "b": 13.567, "c": 5.118}, "sites": [["Ag", "16b", 0.0386, 0.1985, 0], ["Ag", "16b", 0.0468, 0.0999, 0.5137], ["Ga", "8a", 0, 0, 0.0584]], "relaxed_in": "r²SCAN", "starting_structure": "a calculated one from the Alexandria database"}, "values": {"filled_shells": {"Ag 4d": {"electrons_per_atom": 9.8, "centre_eV": -4.94, "lower_mark_eV": -6.2, "upper_mark_eV": -3.6}, "Ga 4s": {"electrons_per_atom": 1.5, "centre_eV": -6.31, "lower_mark_eV": -8.6, "upper_mark_eV": -1.2}, "Ga 4p": {"electrons_per_atom": 2.6, "centre_eV": -3.2, "lower_mark_eV": -6.3, "upper_mark_eV": -0.5}}, "states_at_the_fermi_level_per_eV_per_atom": 0.25, "mean_states_per_eV_per_atom_in_ranges_from_the_fermi_level": {"−1.5 to 0 eV": 0.3, "−0.3 to 0 eV": 0.27, "0 to 0.3 eV": 0.23, "0 to 1.5 eV": 0.23}, "shares_at_the_fermi_level_percent": {"Ga 4p": 40, "Ag 4d": 14, "Ga 4s": 7, "the rest": 39}, "states_at_the_fermi_level_per_eV_per_atom_of_its_element": {"Ag 4d": 0.043, "Ga 4s": 0.083, "Ga 4p": 0.5}}, "ground_state": {"method": "r²SCAN", "program": "our DFT code", "energy_above_hull_meV_per_atom": 31, "magnetic_order": "none"}, "notes_on_the_results": {"notes": ["Within 1.5 eV of the Fermi level the density of states, per eV and atom and averaged over about 0.1 eV, is highest (0.36) at −0.65 eV. Within 1.5 eV of the Fermi level it is lowest (0.17) at +0.45 eV."]}, "run_times": {"this_property": ["Our DFT code, r²SCAN single point with density of states (10 atoms, 8×8×8 k-mesh, 15×15×15 k-mesh for the density of states): 73 s on 16 vCPUs (AMD EPYC)."]}}